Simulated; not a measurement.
{"formula": "EuNi2Ge2", "space_group": "I4/mmm", "property": "Mössbauer parameters", "of": {"nucleus": "151Eu"}, "method": {"name": "r²SCAN", "program": "dft", "known_error": "In our tests its isomer shifts missed 26 measured ones by 1.3 mm/s on average, of a range of 14."}, "notes": ["The parameters are for atoms at rest. Velocities are for the γ ray of 21.54 keV. The coupling is eQVzz, for the ground level's tabulated quadrupole moment Q of +903 mb (Stone, IAEA, INDC(NDS)-0833, 2021).", "The isomer shift is against EuF₃, from the density at the nucleus by a straight line that is fitted to the measured shifts of 26 sites. It spreads the shifts of Eu(II) about half as widely again as they are measured. For Eu(III) it has held only in oxides and a fluoride. Beside Cl and Br, r²SCAN left that ion partly divalent, and its shift 4 mm/s too low. We haven't compared this nucleus's calculated couplings with measured ones.", "Spin–orbit coupling is left out, which can move the gradients at and beside Eu. In our tests it moved some heavy elements' by next to nothing, and Bi's in Bi₂Se₃ by over half.", "The gradients are those of the magnetic state, whose order, uneven filling of the orbitals or slight distortion can give a site a gradient or an asymmetry that the structure's symmetry forbids.", "In a metal, Eu that is really trivalent or of intermediate valence can come out too nearly divalent, with a shift that is several mm/s too low.", "The remaining notes are on the crystal's structure and ground state.", "r²SCAN puts Eu's filled 4f levels too high, which narrows the gap of a compound of divalent Eu or closes it, and its volume can be 5% too small. It also binds trivalent Eu too weakly, by about 0.6 eV for each Eu atom beyond its usual error, in our test against measurement.", "r²SCAN can choose the wrong magnetic order in a metal."], "caution": "The crystal's structure or ground state is in some doubt; see the notes after the results.", "structure": {"cell": {"a": 4.1, "c": 10.023}, "sites": [["Eu", "2a", 0, 0, 0], ["Ni", "4d", 0, 0.5, 0.25], ["Ge", "4e", 0, 0, 0.3654]], "relaxed_in": "r²SCAN", "starting_structure": "a calculated one from the Materials Project"}, "values": {"sites": {"Eu": {"isomer_shift_mm_per_s": -7.6, "quadrupole_coupling_mm_per_s": -4.05, "Vzz_1e21_V_per_m2": -3.22, "asymmetry": 0.04, "Vzz_axis": "along c"}}}, "ground_state": {"method": "r²SCAN", "program": "dft", "energy_above_hull_meV_per_atom": 0, "magnetic_order": "antiferromagnetic"}, "notes_on_the_results": {"notes": ["No hyperfine field is given, since in our tests at Eu and Gd its contact part was 3 to 8 times the whole measured field.", "The remaining notes are on the crystal's structure and ground state.", "Learned potentials relaxed some other structures of this formula and put them higher, and DFT didn't calculate them, so one may still be lower."]}, "run_times": {"this_property": ["r²SCAN single point with electric field gradients, 2 runs (10 atoms, spin-polarised): 1.9 min (11×11×11 k-mesh) and 2.7 min (2,352 k-points) on 16 vCPUs (AMD EPYC)."]}}